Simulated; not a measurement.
{"formula": "Y7RuI12", "space_group": "R-3", "property": "magnetic moments under pressure", "method": {"name": "r²SCAN+rVV10, from cells of slightly less and more volume with the shape and atoms relaxed, at 0 K", "program": "dft", "known_error": "In our tests of r²SCAN on three strongly magnetic metals, the net moment's fall with pressure was within 12% of the measured one in two of them, but three times too small in YFe₂, and in 29 crystals whose d ln m/d ln V was 1 or more, another meta-GGA found no magnetic order in half, and typically differed by a factor of two in the rest."}, "notes": ["The values leave out spin–orbit coupling.", "The remaining notes are on the crystal's structure and ground state.", "Without a U, r²SCAN+rVV10 can turn an insulating oxide or halide with moments into a metal.", "r²SCAN+rVV10 can give a metal moments that are too large, or that the real one lacks, and can choose the wrong order."], "caution": "Some of these results are doubtful; see the notes after them.", "structure": {"cell": {"a": 15.468, "c": 10.7}, "sites": [["Y", "3a", 0, 0, 0], ["Y", "18f", 0.0449, 0.1608, 0.3613], ["Ru", "3b", 0, 0, 0.5], ["I", "18f", 0.0152, 0.5867, 0.1614], ["I", "18f", 0.0506, 0.1803, 0.8381]], "relaxed_in": "r²SCAN+rVV10", "starting_structure": "a calculated one from the Materials Cloud three-dimensional crystals database, as copied in the data set Massive Atomic Diversity"}, "values": {"log_moment_slope_with_log_volume": null, "hydrostatic_bulk_modulus_GPa": 21.2}, "ground_state": {"method": "r²SCAN+rVV10", "program": "dft", "energy_above_hull_meV_per_atom": 0, "magnetic_order": "ferromagnetic", "kind_of_order_is_decided_in_this_method": false}, "notes_on_the_results": {"notes": ["With 2% less and more volume (steps of 0.02 in ln V), and the shape and atoms relaxed, in the same magnetic order, the pressure changes by +0.45 and −0.40 GPa, which is a bulk modulus of 21.2 GPa. Each 1% of volume changes a by 0.31% and c by 0.37%.", "The integral of the spin density's size, which is 0.07 μB per atom, changes by +2.10% when squeezed and by −0.18% when stretched. Those make no single slope, as where the spin state changes. The squeezed side alone gives a d ln m/d ln V of −1.05 and the stretched side −0.09, and neither counts as a result.", "Its elastic constants didn't settle whether the structure is mechanically stable, and these results are for it with its symmetry kept.", "The remaining notes are on the crystal's structure and ground state.", "The magnetic order is undecided, since a rougher run with opposed spins, which are slight within the atomic spheres, ended near or below parallel spins and wasn't followed up."]}, "run_times": {"this_property": ["r²SCAN+rVV10 relaxation in a fixed cell, 7 runs (20 atoms, 5×5×5 k-mesh, spin-polarised): from 46 s (1 step) to 2.5 min (5 steps) on 16 vCPUs (AMD EPYC), summing to 10 min."]}}